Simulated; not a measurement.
{"series": "Crystals of M(tBu-amd)2 (tBu-amd is CC(C)(C)N=C(C)[N-]C(C)(C)C)", "what_changes": "the metal M, or the crystal's form", "about": "These values are gathered from the members' own records, and the series may have further members that aren't given here. A pair of members is compared in the methods that have both. The methods disagree on it if two put it in opposite orders, each by more than any stated margin, and it's otherwise too close to tell if one is within that margin. Signs are counted likewise. A percentage is null where the mean size is within the margin. Agreement between methods doesn't show that they're right.", "quantities": [{"quantity": "the static energy of sublimation, in kJ/mol", "methods_and_checks": ["Plane-wave PAW DFT in VASP 6.6.1, at 520 eV, without spin–orbit coupling. rev-vdW-DF2 relaxed the crystal, with its cell and in its starting symmetry unless a mode at Γ proved clearly unstable, and the free molecule. r²SCAN-D4, r²SCAN+rVV10 and, in all but the dearest crystals, PBE0-D4 are single points on those structures. The compound is taken to stay this crystal and to evaporate whole: melting, other crystal forms, the loss of a ligand and decomposition weren't calculated, so a value doesn't show that it can be sublimed. In a check against measurements, rev-vdW-DF2 met our marks for enthalpies and temperatures, but missed our mark for changes between like compounds. They're mostly halides, carbonyls, cyclopentadienyls and β-diketonates, with no amide or alkoxide. Some vibrations, single points and gases' shapes were redone after its first scores. On 69 measured crystals the enthalpy's mean error was 13% in rev-vdW-DF2, 13% in r²SCAN-D4, 19% in r²SCAN+rVV10 and 11% in PBE0-D4, with biases of +8%, +3%, +17% and +3%. Part of that is the measurements', as two of one compound differ by 13% on average, in the 39 that have several. In rev-vdW-DF2 the change between 92 like pairs was off by 14 kJ/mol (81% of its mean size), with the right sign in 40 of the 53 changes of 10 kJ/mol or more. On 29, the kelvins at which a measured pressure is reached were off by 8%, 12%, 8% and 12%, in that order of methods, and the pressures by a mean 1.0, 1.6, 1.0 and 1.7 powers of ten. For the 16 metal-organics, hypothetical packings included, log10 of the calculated pressure over the measured one averaged +1.2, +1.9, +0.1 and +2.4, and 9 M(acac)3's entropies of sublimation were 12 to 20% too high, which r²SCAN+rVV10's high enthalpies offset. Hypothetical packings were off by 24% in 25 enthalpies and 15% in 6 temperatures, in rev-vdW-DF2. The worst temperature, ZrBr4's, was off by -44%."], "members": [{"member": "Fe(tBu-amd)2 in Aea2, COD 4312581", "note": "Free Fe(tBu-amd)2 has 1 mode under 15 cm⁻¹ in size. Unless it's only a group's turning, such a mode swings too far in the harmonic model, and each may overstate the pressure two to four times.", "rev-vdW-DF2": 130.7, "r²SCAN-D4": 120.3, "r²SCAN+rVV10": 141.0, "PBE0-D4": 109.1}, {"member": "Co(tBu-amd)2 in Aea2, COD 7003868", "note": "Free Co(tBu-amd)2 has 1 mode under 15 cm⁻¹ in size. Unless it's only a group's turning, such a mode swings too far in the harmonic model, and each may overstate the pressure two to four times.", "rev-vdW-DF2": 128.2, "r²SCAN-D4": 114.0, "r²SCAN+rVV10": 135.4, "PBE0-D4": 104.6}], "agreement": {"margin": 2.0, "all methods": {"on_each_member's_sign": {"agree": 2, "disagree": 0}, "on_each_pair's_order": {"agree": 1, "disagree": 0}}, "r²SCAN-D4 against rev-vdW-DF2": {"on_each_member's_sign": {"agree": 2, "disagree": 0}, "on_each_pair's_order": {"agree": 1, "disagree": 0}, "mean_difference": -12.3, "mean_absolute_difference_as_percent_of_the_mean_size": 9.5, "mean_absolute_difference_in_changes_between_members_as_percent_of_their_mean_size": 152.0}, "r²SCAN+rVV10 against rev-vdW-DF2": {"on_each_member's_sign": {"agree": 2, "disagree": 0}, "on_each_pair's_order": {"agree": 1, "disagree": 0}, "mean_difference": 8.75, "mean_absolute_difference_as_percent_of_the_mean_size": 6.8, "mean_absolute_difference_in_changes_between_members_as_percent_of_their_mean_size": 124.0}, "PBE0-D4 against rev-vdW-DF2": {"on_each_member's_sign": {"agree": 2, "disagree": 0}, "on_each_pair's_order": {"agree": 1, "disagree": 0}, "mean_difference": -22.6, "mean_absolute_difference_as_percent_of_the_mean_size": 17.5, "mean_absolute_difference_in_changes_between_members_as_percent_of_their_mean_size": 80.0}}}, {"quantity": "the temperature at which the crystal's vapour pressure is 133 Pa, in K", "methods_and_checks": ["Plane-wave PAW DFT in VASP 6.6.1, at 520 eV, without spin–orbit coupling. rev-vdW-DF2 relaxed the crystal, with its cell and in its starting symmetry unless a mode at Γ proved clearly unstable, and the free molecule. r²SCAN-D4, r²SCAN+rVV10 and, in all but the dearest crystals, PBE0-D4 are single points on those structures. The compound is taken to stay this crystal and to evaporate whole: melting, other crystal forms, the loss of a ligand and decomposition weren't calculated, so a value doesn't show that it can be sublimed. Every method shares rev-vdW-DF2's harmonic vibrations. The crystal has no thermal expansion or disorder, which overstates the entropy of sublimation and the pressure. The gas is ideal, with one conformer and any mirror image. Above its melting point the real pressure is the liquid's, which is lower. In a check against measurements, rev-vdW-DF2 met our marks for enthalpies and temperatures, but missed our mark for changes between like compounds. They're mostly halides, carbonyls, cyclopentadienyls and β-diketonates, with no amide or alkoxide. Some vibrations, single points and gases' shapes were redone after its first scores. On 69 measured crystals the enthalpy's mean error was 13% in rev-vdW-DF2, 13% in r²SCAN-D4, 19% in r²SCAN+rVV10 and 11% in PBE0-D4, with biases of +8%, +3%, +17% and +3%. Part of that is the measurements', as two of one compound differ by 13% on average, in the 39 that have several. In rev-vdW-DF2 the change between 92 like pairs was off by 14 kJ/mol (81% of its mean size), with the right sign in 40 of the 53 changes of 10 kJ/mol or more. On 29, the kelvins at which a measured pressure is reached were off by 8%, 12%, 8% and 12%, in that order of methods, and the pressures by a mean 1.0, 1.6, 1.0 and 1.7 powers of ten. For the 16 metal-organics, hypothetical packings included, log10 of the calculated pressure over the measured one averaged +1.2, +1.9, +0.1 and +2.4, and 9 M(acac)3's entropies of sublimation were 12 to 20% too high, which r²SCAN+rVV10's high enthalpies offset. Hypothetical packings were off by 24% in 25 enthalpies and 15% in 6 temperatures, in rev-vdW-DF2. The worst temperature, ZrBr4's, was off by -44%."], "members": [{"member": "Fe(tBu-amd)2 in Aea2, COD 4312581", "note": "Free Fe(tBu-amd)2 has 1 mode under 15 cm⁻¹ in size. Unless it's only a group's turning, such a mode swings too far in the harmonic model, and each may overstate the pressure two to four times.", "rev-vdW-DF2": 366.0, "r²SCAN-D4": 335.0, "r²SCAN+rVV10": 396.0, "PBE0-D4": 302.0}, {"member": "Co(tBu-amd)2 in Aea2, COD 7003868", "note": "Free Co(tBu-amd)2 has 1 mode under 15 cm⁻¹ in size. Unless it's only a group's turning, such a mode swings too far in the harmonic model, and each may overstate the pressure two to four times.", "rev-vdW-DF2": 363.0, "r²SCAN-D4": 320.0, "r²SCAN+rVV10": 384.0, "PBE0-D4": 293.0}], "agreement": {"margin": 5.0, "all methods": {"on_each_member's_sign": {"agree": 2, "disagree": 0}, "on_each_pair's_order": {"agree": 0, "disagree": 0, "too_close_to_tell": 1}}, "r²SCAN-D4 against rev-vdW-DF2": {"on_each_member's_sign": {"agree": 2, "disagree": 0}, "on_each_pair's_order": {"agree": 0, "disagree": 0, "too_close_to_tell": 1}, "mean_difference": -37.0, "mean_absolute_difference_as_percent_of_the_mean_size": 10.2, "mean_absolute_difference_in_changes_between_members_as_percent_of_their_mean_size": null}, "r²SCAN+rVV10 against rev-vdW-DF2": {"on_each_member's_sign": {"agree": 2, "disagree": 0}, "on_each_pair's_order": {"agree": 0, "disagree": 0, "too_close_to_tell": 1}, "mean_difference": 25.5, "mean_absolute_difference_as_percent_of_the_mean_size": 7.0, "mean_absolute_difference_in_changes_between_members_as_percent_of_their_mean_size": null}, "PBE0-D4 against rev-vdW-DF2": {"on_each_member's_sign": {"agree": 2, "disagree": 0}, "on_each_pair's_order": {"agree": 0, "disagree": 0, "too_close_to_tell": 1}, "mean_difference": -67.0, "mean_absolute_difference_as_percent_of_the_mean_size": 18.4, "mean_absolute_difference_in_changes_between_members_as_percent_of_their_mean_size": null}}}]}